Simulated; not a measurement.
{"formula": "V2NiRh5", "space_group": "I4/mmm", "property": "vacancy", "of": {"defect": "Rh vacancy", "site": ["Rh", "2b", 0, 0, 0.5], "charge": 0}, "method": {"name": "r²SCAN supercell, relaxed in a fixed cell", "program": "dft", "known_error": "In 25 pure metals the vacancy's energy was 0.3 eV from the measured one on average and up to 1.1 eV off; no alloy or metallic compound was checked, and of magnetic compounds only two oxides, whose O vacancies were 0.3 and 0.9 eV too high."}, "notes": ["It is in a ferromagnetic supercell of 64 atoms that repeats every 10.5 Å.", "In the compound the chemical potential of Rh is at most its element's, and wherever it is lower, the vacancy costs less by as much.", "An element's sites are numbered in the order in which the structure lists them.", "The remaining notes are on the crystal's structure and ground state.", "r²SCAN can give a metal moments that are too large, or that the real one lacks, and can choose the wrong order."], "values": {"formation_energy_with_its_atom_put_in_its_element_eV": 2.5, "the_same_with_no_atom_moved_eV": 2.69, "element_as": "fcc Rh (space group Fm-3m)", "change_of_net_moment_muB": 0.1}, "structure": {"cell": {"a": 5.338, "c": 7.356}, "sites": [["V", "4c", 0, 0.5, 0], ["Ni", "2a", 0, 0, 0], ["Rh", "2b", 0, 0, 0.5], ["Rh", "8f", 0.25, 0.25, 0.25]], "relaxed_in": "r²SCAN", "starting_structure": "a calculated one from the Alexandria database"}, "ground_state": {"method": "r²SCAN", "program": "dft", "energy_above_hull_meV_per_atom": 26, "magnetic_order": "ferromagnetic"}, "notes_on_the_results": {"notes": ["Of the sites that DFT relaxed, the cheapest is Rh1.", "Relaxing moves the nearest atoms: 8 Rh by 0.06 Å inwards; 4 V by 0.05 Å inwards.", "A learned potential (PET-OMat) gave DFT its first guesses, and found no other low minimum by pushing the atoms around this vacancy. Also relaxed: Rh2, 0.08 eV higher (its largest move is V's 0.08 Å)."]}, "run_times": {"this_property": ["The learned potential PET-OMat, relaxations of a supercell with a vacancy (63 atoms, 2 defect positions): 40 s on 16 vCPUs (AMD EPYC).", "r²SCAN relaxation in a fixed cell, 3 runs (3×3×3 k-mesh, spin-polarised, 4 steps): from 66 s to 2.9 min (both of those: 63 atoms) on 16 vCPUs (Intel Xeon), summing to 5.2 min.", "r²SCAN single point, 5 runs (spin-polarised): from 24 s (8 atoms, 1,536 k-points) to 8.0 min (63 atoms, 192 k-points) on 16 vCPUs (Intel Xeon), summing to 16 min.", "r²SCAN single point (8 atoms, 6×6×6 k-mesh, spin-polarised): 17 s on 4 vCPUs (Intel Xeon).", "Together these used 5.7 vCPU-hours.", "Its runs, timed or not, include those on the perfect crystal, but not any shared ones behind its element's energy."]}}